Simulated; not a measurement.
{"formula": "Ba4Ag3", "space_group": "R-3m", "property": "Bader charges", "method": {"name": "r²SCAN, with Bader's analysis of the density", "program": "our DFT code", "known_error": "In our tests on over 100 crystals, our DFT code's and VASP's mean charges of an element differed by 0.01 e in the median, and by about 0.3 e at most, in perchlorates, where our DFT code's match a calculation with all the electrons."}, "notes": ["Sites are numbered by element in the order of the structure's list, and are given only where an element's atoms differ by 0.05 e or more.", "A Bader charge is not an oxidation state: in a salt it's usually smaller, and in an alloy it also counts how the atoms share the space.", "Our own script averages the atoms' charges, and gives any maximum of the density on a bond between two like atoms of a non-metal or metalloid to those atoms.", "Electrons between the atoms, as in an electride, count as an atom's unless the density has a maximum there."], "structure": {"cell": {"a": 5.749, "c": 28.447}, "sites": [["Ba", "6c", 0, 0, 0.1231], ["Ba", "6c", 0, 0, 0.373], ["Ag", "3a", 0, 0, 0], ["Ag", "6c", 0, 0, 0.2485]], "relaxed_in": "r²SCAN", "starting_structure": "a calculated one from the Alexandria database"}, "values": {"mean_charges_e": {"Ba": 1.04, "Ag": -1.39}, "charges_of_unlike_sites_e": {"Ag1": -1.24, "Ag2": -1.47}, "mean_basin_volumes_Å3": {"Ba": 34.7, "Ag": 44.2}}, "ground_state": {"method": "r²SCAN", "program": "our DFT code", "energy_above_hull_meV_per_atom": 40, "magnetic_order": "none"}, "run_times": {"this_property": ["Our DFT code, r²SCAN single point with Bader charges (7 atoms, 392 k-points): 19 s on 4 vCPUs (AMD EPYC)."]}}